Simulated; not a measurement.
{"material": "Cu₂Sb on 4H-SiC(0001)", "family": "contacts to silicon carbide", "design": {"semiconductor": "4H-SiC", "face": "(0001)", "contact": "Cu2Sb"}, "name": "Cu₂Sb on 4H-SiC(0001)", "semiconductor": "4H-SiC", "semiconductor_face": "(0001)", "contact": "Cu2Sb", "contact_structure": "relaxed from COD 9008317", "contact_space_group": "P4/nmm", "spin": "none, so any magnetic order is left out", "terminating_element": null, "segregated_element": null, "method": "Periodic cells of alternating semiconductor and contact, each with two interfaces and its own orientation of the contact, which takes the strain. The learned potential PET-MAD chose each cell's endings and arrangement. Our DFT code then relaxed all but the semiconductor's middle in r²SCAN (PAW, 480 eV). A barrier joins r²SCAN's Fermi level to the bulk's HSE06 band edges through the electrostatic potential in that middle, with spin–orbit coupling in the valence edge. It is the named face's, and the interface energy is the mean of that face's and the opposite one's. The interface energy is against the bulk semiconductor and the strained contact, whose strain energy is the learned potential's, at the chemical potentials given, which are in the middle of any range that is left free, and against the pure element for any added atoms. That with no reservoir has each cell at the potentials that favour it least, of those that the two crystals allow. A relaxation has settled once its forces are under 0.12 eV/Å and the next step promises under 0.03 eV, or once they are under 0.35 eV/Å and two steps have gained under 0.03 eV.", "check_against_measurements": {"summary": "This method failed its comparison with measurements on such contacts. Against 8 published barriers of cleanly laid or reacted contacts on bare 6H-SiC, it was 0.39 eV off (root mean square), and 0.18 eV too high on average. Seven more, on oxygen-covered 3C-SiC, were 0.71 eV too low. Over all 15, the difference between two contacts was 0.51 eV off, which is worse than the 0.41 eV of predicting none, and had the right sign in only 12 of 23 pairs that differ by 0.2 eV or more. Most compounds, and interface energies, are unchecked. The calculated gaps are 0.11 to 0.14 eV under the measured ones in Hara's thesis (Kyoto University). So these values are this method's, and aren't known to be a real contact's.", "properties": {}}, "notes": ["on this polar face the barrier is rough, as the potential's slope in the semiconductor's middle is followed in a straight line to the face", "every interface is clean and at 0 K; the search lets the outer 3 to 4 Å of each crystal mix, which for a reactive metal can take up most or all of the contact, as that may be only 11 Å thick", "the search is short and can miss the lowest arrangement, and the barriers have no image lowering or band bending", "the k-mesh is shifted to leave out the zone's centre, so states at a band's very edge aren't sampled; a negative barrier means that the Fermi level lies in the band, and its size is rough", "VASP supplied the band edges' small steps from the k-mesh to the true extrema, and the spin–orbit shift", "the search could add or remove outer atoms, so the element that meets the contact needn't be the one that usually ends this face"], "electron_barrier_eV": 1.36, "hole_barrier_eV": 1.78, "hse06_band_gap_eV": 3.14, "interface_energy_J_per_m2": 1.69, "interface_energy_with_no_reservoir_J_per_m2": 1.94, "values_are": "means over the cells", "cells_without_a_result": 0, "barrier_standard_error_eV": 0.16, "barrier_standard_error_is": "from the 0.27 eV by which such a contact's cells usually scatter", "chemical_potentials_against_the_elements_eV": {"Si": -0.36, "C": -0.36, "Cu": 0.03, "Sb": 0.03}, "cells": [{"contact_face": "(101)", "contact_strains_percent": [1.6, -2.8], "area_angstrom2": 57.4, "formula": "C63Cu34Sb16Si70", "electron_barrier_eV": 1.36, "hole_barrier_eV": 1.78, "interface_energy_J_per_m2": 1.78, "rough_electron_barrier_at_the_opposite_face_eV": 1.19, "k_mesh": [4, 4, 1], "largest_force_eV_per_angstrom": 0.108, "relaxation_settled": true, "thickest_mixed_layer_angstrom": 0.0, "contact_atoms": 50, "contact_atoms_over_3.6_angstrom_from_the_semiconductors": 34, "structure_from_the_learned_potential": {"lattice_angstrom": [[-1.538, 7.991, 0.0], [-6.152, -5.327, 0.0], [-0.264, 4.473, 39.002]], "species": ["Cu", "Sb", "Sb", "Sb", "Sb", "Cu", "Cu", "Cu", "Cu", "Cu", "Cu", "Cu", "Si", "Si", "Si", "Si", "Si", "Si", "Si", "C", "C", "C", "C", "C", "C", "C", "Si", "Si", "Si", "Si", "Si", "Si", "Si", "C", "C", "C", "C", "C", "C", "C", "Si", "Si", "Si", "Si", "Si", "Si", "Si", "C", "C", "C", "C", "C", "C", "C", "Si", "Si", "Si", "Si", "Si", "Si", "Si", "C", "C", "C", "C", "C", "C", "C", "Si", "Si", "Si", "Si", "Si", "Si", "Si", "C", "C", "C", "C", "C", "C", "C", "Si", "Si", "Si", "Si", "Si", "Si", "Si", "C", "C", "C", "C", "C", "C", "C", "Si", "Si", "Si", "Si", "Si", "Si", "Si", "C", "C", "C", "C", "C", "C", "C", "Si", "Si", "Si", "Si", "Si", "Si", "Si", "C", "C", "C", "C", "C", "C", "C", "Si", "Si", "Si", "Si", "Si", "Si", "Si", "C", "C", "C", "C", "C", "C", "C", "Si", "Si", "Si", "Si", "Si", "Si", "Si", "Cu", "Cu", "Cu", "Sb", "Sb", "Sb", "Sb", "Cu", "Cu", "Cu", "Cu", "Cu", "Cu", "Cu", "Sb", "Sb", "Sb", "Sb", "Cu", "Cu", "Cu", "Cu", "Cu", "Cu", "Cu", "Cu", "Sb", "Sb", "Sb", "Sb", "Cu", "Cu", "Cu", "Cu", "Cu", "Cu", "Cu", "Cu"], "cartesian_positions_angstrom": [[-2.444, -0.367, -16.142], [-1.82, 2.118, -15.927], [-5.166, 3.335, -15.819], [-2.562, 5.542, -15.677], [-4.887, -0.744, -15.403], [-0.055, 0.095, -15.103], [-6.206, -2.598, -13.86], [-6.173, 1.15, -13.878], [-2.578, -1.387, -13.672], [-3.689, 4.111, -13.676], [-1.749, 1.002, -13.538], [-6.101, 3.576, -13.385], [-1.703, 7.67, -12.382], [-4.469, -2.28, -12.321], [-1.835, 2.994, -12.285], [-4.443, 2.326, -12.28], [-6.184, -0.427, -12.237], [-2.604, 5.44, -12.178], [-3.44, 0.126, -12.177], [-1.553, 7.978, -10.464], [-4.579, -2.633, -10.434], [-4.613, 2.634, -10.405], [-1.577, 2.696, -10.4], [-3.048, 5.336, -10.354], [-6.155, -0.044, -10.358], [-3.091, 0.009, -10.333], [-6.15, -3.542, -9.872], [-4.602, 4.43, -9.814], [-6.165, 1.757, -9.802], [-1.542, -0.878, -9.755], [-3.08, 1.782, -9.726], [-4.613, -0.895, -9.706], [-1.538, 4.436, -9.694], [-6.153, -3.551, -7.941], [-4.613, 4.435, -7.907], [-6.157, 1.771, -7.901], [-1.536, -0.884, -7.872], [-3.077, 1.779, -7.855], [-4.614, -0.896, -7.844], [-1.54, 4.434, -7.834], [-6.156, 3.552, -7.273], [-1.53, 0.892, -7.249], [-3.071, -1.784, -7.238], [-4.619, 0.888, -7.234], [-1.536, 6.219, -7.234], [-6.151, -1.79, -7.234], [-3.085, 3.552, -7.227], [-1.535, 0.89, -5.355], [-3.081, 3.553, -5.343], [-6.152, -1.784, -5.346], [-1.535, 6.217, -5.347], [-3.072, -1.778, -5.349], [-4.616, 0.888, -5.347], [-6.153, 3.553, -5.368], [-6.15, -3.556, -4.723], [-1.538, 4.439, -4.723], [-4.614, -0.891, -4.725], [-6.151, 1.779, -4.724], [-1.535, -0.887, -4.724], [-3.076, 1.776, -4.724], [-4.617, 4.439, -4.723], [-6.152, -3.552, -2.836], [-1.538, 4.44, -2.836], [-4.614, -0.888, -2.836], [-6.152, 1.776, -2.836], [-1.538, -0.888, -2.836], [-3.076, 1.776, -2.836], [-4.614, 4.44, -2.836], [-4.614, -2.664, -2.205], [-6.152, 0.0, -2.205], [-3.076, 0.0, -2.205], [-4.614, 2.664, -2.205], [0.0, 0.0, -2.205], [-1.538, 2.664, -2.205], [-3.076, 5.327, -2.205], [-4.614, -2.664, -0.312], [-6.152, 0.0, -0.312], [-3.076, 0.0, -0.312], [-4.614, 2.664, -0.312], [0.0, 0.0, -0.312], [-1.538, 2.664, -0.312], [-3.076, 5.327, -0.312], [-6.152, -3.552, 0.312], [-1.538, 4.44, 0.312], [-4.614, -0.888, 0.312], [-6.152, 1.776, 0.312], [-1.538, -0.888, 0.312], [-3.076, 1.776, 0.312], [-4.614, 4.44, 0.312], [-6.152, -3.552, 2.199], [-1.538, 4.44, 2.199], [-4.614, -0.888, 2.199], [-6.152, 1.776, 2.199], [-1.538, -0.888, 2.199], [-3.076, 1.776, 2.199], [-4.614, 4.44, 2.199], [-1.538, 0.888, 2.83], [-3.076, 3.552, 2.83], [-6.152, -1.776, 2.83], [-1.538, 6.215, 2.83], [-3.076, -1.776, 2.83], [-4.614, 0.888, 2.83], [-6.152, 3.552, 2.83], [-1.537, 0.887, 4.73], [-3.074, 3.55, 4.728], [-6.151, -1.774, 4.729], [-1.538, 6.219, 4.728], [-3.074, -1.775, 4.732], [-4.616, 0.889, 4.728], [-6.149, 3.552, 4.727], [-6.148, -3.552, 5.344], [-1.539, 4.444, 5.342], [-4.613, -0.886, 5.347], [-6.153, 1.778, 5.349], [-1.537, -0.888, 5.355], [-3.077, 1.773, 5.344], [-4.612, 4.438, 5.348], [-1.539, 4.448, 7.232], [-6.146, -3.548, 7.237], [-3.077, 1.774, 7.24], [-4.61, -0.882, 7.244], [-6.156, 1.78, 7.247], [-4.612, 4.438, 7.247], [-1.537, -0.889, 7.264], [-1.534, 2.673, 7.839], [-4.611, -2.656, 7.862], [-6.154, 0.002, 7.864], [-4.616, 2.66, 7.862], [-3.075, 0.002, 7.872], [-7.687, 2.674, 7.878], [-3.076, 5.318, 7.878], [-1.538, 2.683, 9.713], [-6.154, -0.001, 9.758], [-4.607, -2.642, 9.762], [-4.617, 2.647, 9.772], [-6.155, -5.308, 9.799], [-3.091, 5.305, 9.808], [-3.068, 0.008, 9.814], [-3.046, 1.804, 10.343], [-1.532, -0.903, 10.384], [-6.164, -3.508, 10.401], [-4.656, 4.415, 10.406], [-4.623, -0.869, 10.412], [-6.159, 1.764, 10.429], [-1.522, 4.43, 10.428], [-6.078, -2.861, 12.616], [-6.403, 1.547, 12.698], [-1.336, 4.524, 12.809], [-2.901, 6.555, 12.973], [-2.447, 2.149, 12.943], [-5.354, 3.885, 12.974], [-4.834, -0.518, 13.071], [-0.13, 0.515, 14.153], [-3.282, 4.19, 14.552], [-2.72, 0.11, 14.629], [-5.346, -2.503, 14.876], [-6.248, 1.345, 15.074], [-1.577, 2.317, 15.546], [-2.454, 6.375, 15.696], [-3.343, -2.178, 16.449], [-4.078, 1.842, 16.331], [-5.874, -4.681, 16.702], [-6.696, -0.762, 16.578], [-2.26, 0.131, 17.212], [-3.027, 4.085, 17.167], [-5.327, 3.695, 18.242], [-4.615, -0.326, 18.117], [-1.336, 2.375, 18.14], [-2.178, 6.322, 18.205], [-3.667, 1.892, 18.98], [-2.981, -2.055, 19.128], [-5.486, -2.545, 19.798], [-6.194, 1.462, 19.635], [-1.819, 0.212, 19.901], [-2.683, 4.179, 19.962], [-4.344, -0.251, 20.609], [-5.151, 3.696, 20.835], [-5.946, -4.7, 21.544], [-6.737, -0.645, 21.42], [-3.318, 1.962, 21.56], [-2.698, -2.074, 21.701], [-5.746, 1.509, 22.307], [-5.117, -2.432, 22.452]]}, "structure_relaxed_in_r2scan": {"lattice_angstrom": [[-1.538, 7.991, 0.0], [-6.152, -5.327, 0.0], [-0.302, 4.444, 39.047]], "species": ["Cu", "Sb", "Sb", "Sb", "Sb", "Cu", "Cu", "Cu", "Cu", "Cu", "Cu", "Cu", "Si", "Si", "Si", "Si", "Si", "Si", "Si", "C", "C", "C", "C", "C", "C", "C", "Si", "Si", "Si", "Si", "Si", "Si", "Si", "C", "C", "C", "C", "C", "C", "C", "Si", "Si", "Si", "Si", "Si", "Si", "Si", "C", "C", "C", "C", "C", "C", "C", "Si", "Si", "Si", "Si", "Si", "Si", "Si", "C", "C", "C", "C", "C", "C", "C", "Si", "Si", "Si", "Si", "Si", "Si", "Si", "C", "C", "C", "C", "C", "C", "C", "Si", "Si", "Si", "Si", "Si", "Si", "Si", "C", "C", "C", "C", "C", "C", "C", "Si", "Si", "Si", "Si", "Si", "Si", "Si", "C", "C", "C", "C", "C", "C", "C", "Si", "Si", "Si", "Si", "Si", "Si", "Si", "C", "C", "C", "C", "C", "C", "C", "Si", "Si", "Si", "Si", "Si", "Si", "Si", "C", "C", "C", "C", "C", "C", "C", "Si", "Si", "Si", "Si", "Si", "Si", "Si", "Cu", "Cu", "Cu", "Sb", "Sb", "Sb", "Sb", "Cu", "Cu", "Cu", "Cu", "Cu", "Cu", "Cu", "Sb", "Sb", "Sb", "Sb", "Cu", "Cu", "Cu", "Cu", "Cu", "Cu", "Cu", "Cu", "Sb", "Sb", "Sb", "Sb", "Cu", "Cu", "Cu", "Cu", "Cu", "Cu", "Cu", "Cu"], "cartesian_positions_angstrom": [[-2.415, -0.361, -16.017], [-1.734, 2.094, -16.003], [-5.142, 3.386, -15.837], [-2.531, 5.537, -15.638], [-4.906, -0.759, -15.501], [-0.039, 0.12, -15.131], [-6.194, -2.553, -13.821], [-6.218, 1.155, -13.926], [-2.518, -1.388, -13.621], [-3.724, 4.11, -13.597], [-1.734, 1.01, -13.554], [-6.137, 3.575, -13.395], [-1.722, 7.652, -12.38], [-4.395, -2.284, -12.339], [-1.836, 3.014, -12.282], [-4.507, 2.318, -12.274], [-6.187, -0.396, -12.257], [-2.616, 5.441, -12.135], [-3.412, 0.127, -12.177], [-1.562, 7.975, -10.468], [-4.573, -2.63, -10.446], [-4.622, 2.627, -10.398], [-1.588, 2.696, -10.402], [-3.05, 5.335, -10.319], [-6.159, -0.053, -10.359], [-3.093, 0.008, -10.327], [-6.152, -3.539, -9.888], [-4.608, 4.428, -9.81], [-6.175, 1.749, -9.805], [-1.546, -0.878, -9.746], [-3.086, 1.779, -9.725], [-4.615, -0.897, -9.712], [-1.539, 4.432, -9.686], [-6.154, -3.55, -7.943], [-4.616, 4.433, -7.899], [-6.162, 1.768, -7.899], [-1.538, -0.882, -7.862], [-3.079, 1.779, -7.851], [-4.616, -0.894, -7.843], [-1.539, 4.433, -7.826], [-6.159, 3.551, -7.277], [-1.532, 0.894, -7.252], [-3.074, -1.784, -7.242], [-4.622, 0.888, -7.24], [-1.54, 6.218, -7.234], [-6.151, -1.791, -7.238], [-3.087, 3.552, -7.23], [-1.534, 0.891, -5.353], [-3.082, 3.552, -5.34], [-6.152, -1.785, -5.345], [-1.536, 6.216, -5.343], [-3.074, -1.78, -5.348], [-4.618, 0.888, -5.347], [-6.156, 3.552, -5.367], [-6.15, -3.555, -4.724], [-1.539, 4.437, -4.724], [-4.614, -0.891, -4.726], [-6.153, 1.779, -4.726], [-1.537, -0.887, -4.726], [-3.076, 1.775, -4.726], [-4.619, 4.438, -4.725], [-6.152, -3.552, -2.836], [-1.538, 4.44, -2.836], [-4.614, -0.888, -2.836], [-6.152, 1.776, -2.836], [-1.538, -0.888, -2.836], [-3.076, 1.776, -2.836], [-4.614, 4.44, -2.836], [-4.614, -2.664, -2.205], [-6.152, 0.0, -2.205], [-3.076, 0.0, -2.205], [-4.614, 2.664, -2.205], [0.0, 0.0, -2.205], [-1.538, 2.664, -2.205], [-3.076, 5.327, -2.205], [-4.614, -2.664, -0.312], [-6.152, 0.0, -0.312], [-3.076, 0.0, -0.312], [-4.614, 2.664, -0.312], [0.0, 0.0, -0.312], [-1.538, 2.664, -0.312], [-3.076, 5.327, -0.312], [-6.152, -3.552, 0.312], [-1.538, 4.44, 0.312], [-4.614, -0.888, 0.312], [-6.152, 1.776, 0.312], [-1.538, -0.888, 0.312], [-3.076, 1.776, 0.312], [-4.614, 4.44, 0.312], [-6.152, -3.552, 2.199], [-1.538, 4.44, 2.199], [-4.614, -0.888, 2.199], [-6.152, 1.776, 2.199], [-1.538, -0.888, 2.199], [-3.076, 1.776, 2.199], [-4.614, 4.44, 2.199], [-1.538, 0.888, 2.83], [-3.076, 3.552, 2.83], [-6.152, -1.776, 2.83], [-1.538, 6.215, 2.83], [-3.076, -1.776, 2.83], [-4.614, 0.888, 2.83], [-6.152, 3.552, 2.83], [-1.535, 0.887, 4.724], [-3.074, 3.552, 4.722], [-6.149, -1.774, 4.723], [-1.537, 6.219, 4.722], [-3.073, -1.775, 4.724], [-4.614, 0.89, 4.721], [-6.149, 3.553, 4.721], [-6.147, -3.552, 5.349], [-1.536, 4.444, 5.347], [-4.61, -0.885, 5.348], [-6.152, 1.779, 5.352], [-1.535, -0.888, 5.357], [-3.075, 1.774, 5.347], [-4.611, 4.439, 5.35], [-1.535, 4.446, 7.228], [-6.142, -3.55, 7.233], [-3.071, 1.773, 7.232], [-4.606, -0.881, 7.233], [-6.152, 1.78, 7.241], [-4.609, 4.437, 7.239], [-1.532, -0.889, 7.254], [-1.529, 2.671, 7.851], [-4.606, -2.654, 7.866], [-6.148, 0.001, 7.87], [-4.61, 2.659, 7.869], [-3.071, 0.002, 7.875], [-7.684, 2.672, 7.892], [-3.072, 5.318, 7.881], [-1.53, 2.678, 9.718], [-6.147, -0.0, 9.751], [-4.606, -2.644, 9.755], [-4.612, 2.652, 9.768], [-6.151, -5.312, 9.802], [-3.081, 5.312, 9.794], [-3.07, 0.008, 9.804], [-3.045, 1.806, 10.34], [-1.532, -0.9, 10.379], [-6.157, -3.512, 10.429], [-4.647, 4.422, 10.396], [-4.624, -0.872, 10.412], [-6.152, 1.765, 10.451], [-1.515, 4.43, 10.431], [-6.116, -2.906, 12.646], [-6.413, 1.556, 12.717], [-1.344, 4.511, 12.752], [-2.91, 6.522, 12.967], [-2.51, 2.16, 12.942], [-5.359, 3.883, 12.95], [-4.871, -0.547, 13.079], [-0.174, 0.477, 14.166], [-3.269, 4.254, 14.539], [-2.735, 0.127, 14.6], [-5.313, -2.541, 14.87], [-6.246, 1.377, 15.11], [-1.557, 2.346, 15.496], [-2.478, 6.429, 15.698], [-3.361, -2.168, 16.493], [-4.063, 1.852, 16.369], [-5.855, -4.677, 16.704], [-6.692, -0.739, 16.544], [-2.254, 0.14, 17.205], [-3.002, 4.094, 17.153], [-5.302, 3.699, 18.226], [-4.614, -0.32, 18.156], [-1.343, 2.373, 18.086], [-2.221, 6.323, 18.199], [-3.661, 1.923, 19.028], [-3.014, -2.06, 19.18], [-5.542, -2.543, 19.82], [-6.207, 1.418, 19.575], [-1.826, 0.216, 19.907], [-2.674, 4.192, 19.984], [-4.345, -0.287, 20.636], [-5.174, 3.661, 20.758], [-5.947, -4.674, 21.568], [-6.746, -0.674, 21.454], [-3.321, 1.99, 21.595], [-2.703, -2.144, 21.752], [-5.726, 1.487, 22.211], [-5.124, -2.406, 22.488]]}}, {"contact_face": "(110)", "contact_strains_percent": [1.7, -5.9], "area_angstrom2": 32.8, "formula": "C36Cu18Sb10Si36", "electron_barrier_eV": 1.36, "hole_barrier_eV": 1.77, "interface_energy_J_per_m2": 1.7, "rough_electron_barrier_at_the_opposite_face_eV": 2.62, "k_mesh": [6, 4, 1], "largest_force_eV_per_angstrom": 0.09, "relaxation_settled": true, "thickest_mixed_layer_angstrom": 0.0, "contact_atoms": 28, "contact_atoms_over_3.6_angstrom_from_the_semiconductors": 20, "structure_from_the_learned_potential": {"lattice_angstrom": [[0.0, 5.327, 0.0], [-6.152, 0.0, 0.0], [0.123, -0.949, 37.358]], "species": ["Cu", "Cu", "Sb", "Sb", "Cu", "Cu", "Sb", "Sb", "Cu", "Cu", "C", "C", "C", "C", "Si", "Si", "Si", "Si", "C", "C", "C", "C", "Si", "Si", "Si", "Si", "C", "C", "C", "C", "Si", "Si", "Si", "Si", "C", "C", "C", "C", "Si", "Si", "Si", "Si", "C", "C", "C", "C", "Si", "Si", "Si", "Si", "C", "C", "C", "C", "Si", "Si", "Si", "Si", "C", "C", "C", "C", "Si", "Si", "Si", "Si", "C", "C", "C", "C", "Si", "Si", "Si", "Si", "C", "C", "C", "C", "Si", "Si", "Si", "Si", "Sb", "Sb", "Cu", "Cu", "Cu", "Cu", "Sb", "Sb", "Cu", "Cu", "Cu", "Cu", "Sb", "Sb", "Cu", "Cu", "Cu", "Cu"], "cartesian_positions_angstrom": [[-4.153, 2.663, -15.831], [-0.752, 5.326, -15.787], [-4.252, -0.002, -15.654], [-0.644, 2.662, -15.587], [-2.472, 3.991, -14.279], [-2.483, 1.34, -14.277], [-4.487, 2.664, -12.576], [-0.207, -0.002, -12.559], [-1.612, 2.665, -12.362], [-2.998, 5.32, -12.306], [-1.528, 2.662, -10.39], [-3.089, 5.324, -10.359], [-4.596, 2.661, -10.357], [-0.024, 5.325, -10.352], [-3.044, 1.759, -9.796], [-0.016, 1.791, -9.797], [-1.573, 4.418, -9.788], [-4.605, 4.453, -9.793], [-6.148, 1.773, -7.881], [-4.622, 4.437, -7.877], [-3.074, 1.776, -7.873], [-1.541, 4.437, -7.869], [-4.611, 0.887, -7.258], [-1.538, 0.885, -7.256], [-3.079, 3.549, -7.256], [-6.156, 3.549, -7.256], [-6.152, 3.55, -5.348], [-1.536, 0.888, -5.347], [-3.078, 3.552, -5.347], [-4.613, 0.886, -5.348], [-4.615, 4.438, -4.732], [-6.15, 1.775, -4.732], [-1.538, 4.439, -4.734], [-3.076, 1.776, -4.734], [-4.614, 4.44, -2.836], [-6.152, 1.776, -2.836], [-1.538, 4.44, -2.836], [-3.076, 1.776, -2.836], [-3.076, 5.327, -2.205], [-4.614, 2.664, -2.205], [0.0, 0.0, -2.205], [-1.538, 2.664, -2.205], [-3.076, 5.327, -0.312], [-4.614, 2.664, -0.312], [0.0, 0.0, -0.312], [-1.538, 2.664, -0.312], [-4.614, 4.44, 0.312], [-6.152, 1.776, 0.312], [-1.538, 4.44, 0.312], [-3.076, 1.776, 0.312], [-4.614, 4.44, 2.199], [-6.152, 1.776, 2.199], [-1.538, 4.44, 2.199], [-3.076, 1.776, 2.199], [-6.152, 3.552, 2.83], [-1.538, 0.888, 2.83], [-3.076, 3.552, 2.83], [-4.614, 0.888, 2.83], [-6.149, 3.553, 4.728], [-1.538, 0.889, 4.73], [-3.073, 3.552, 4.73], [-4.615, 0.889, 4.728], [-4.611, 4.441, 5.347], [-6.152, 1.777, 5.348], [-1.534, 4.44, 5.35], [-3.078, 1.776, 5.35], [-4.608, 4.442, 7.239], [-0.005, 1.779, 7.239], [-3.084, 1.778, 7.249], [-1.528, 4.442, 7.248], [-1.541, 2.661, 7.866], [-3.072, 5.325, 7.865], [-4.629, 2.672, 7.873], [-6.135, 5.336, 7.872], [-4.655, 2.672, 9.773], [-6.112, 0.009, 9.772], [-3.053, 5.322, 9.773], [-1.562, 2.658, 9.774], [-3.11, 1.776, 10.354], [-1.503, 4.44, 10.354], [-4.579, 4.435, 10.465], [-0.035, 1.77, 10.465], [-3.885, 1.7, 12.835], [-0.726, 4.363, 12.836], [-0.445, 1.706, 12.878], [-4.17, 4.371, 12.879], [-2.307, 0.382, 14.414], [-2.308, 3.047, 14.414], [-4.187, 4.377, 15.79], [-0.438, 1.712, 15.802], [-3.957, 1.714, 15.902], [-0.666, 4.375, 15.918], [-2.319, 0.377, 17.27], [-2.319, 3.047, 17.273], [-4.154, 1.713, 18.735], [-0.473, 4.374, 18.749], [-3.947, 4.375, 18.785], [-0.675, 1.709, 18.754], [-2.303, 3.036, 20.216], [-2.305, 0.388, 20.215]]}, "structure_relaxed_in_r2scan": {"lattice_angstrom": [[0.0, 5.327, 0.0], [-6.152, 0.0, 0.0], [0.134, -0.964, 37.267]], "species": ["Cu", "Cu", "Sb", "Sb", "Cu", "Cu", "Sb", "Sb", "Cu", "Cu", "C", "C", "C", "C", "Si", "Si", "Si", "Si", "C", "C", "C", "C", "Si", "Si", "Si", "Si", "C", "C", "C", "C", "Si", "Si", "Si", "Si", "C", "C", "C", "C", "Si", "Si", "Si", "Si", "C", "C", "C", "C", "Si", "Si", "Si", "Si", "C", "C", "C", "C", "Si", "Si", "Si", "Si", "C", "C", "C", "C", "Si", "Si", "Si", "Si", "C", "C", "C", "C", "Si", "Si", "Si", "Si", "C", "C", "C", "C", "Si", "Si", "Si", "Si", "Sb", "Sb", "Cu", "Cu", "Cu", "Cu", "Sb", "Sb", "Cu", "Cu", "Cu", "Cu", "Sb", "Sb", "Cu", "Cu", "Cu", "Cu"], "cartesian_positions_angstrom": [[-4.13, 2.674, -15.784], [-0.774, 5.338, -15.721], [-4.269, 0.008, -15.564], [-0.61, 2.669, -15.522], [-2.467, 3.987, -14.254], [-2.472, 1.359, -14.245], [-4.482, 2.664, -12.563], [-0.215, -0.003, -12.541], [-1.535, 2.68, -12.361], [-3.038, 5.329, -12.31], [-1.53, 2.668, -10.375], [-3.082, 5.328, -10.348], [-4.593, 2.663, -10.371], [-0.022, 5.325, -10.361], [-3.05, 1.764, -9.788], [-0.013, 1.788, -9.794], [-1.563, 4.426, -9.776], [-4.603, 4.452, -9.788], [-6.147, 1.777, -7.889], [-4.623, 4.443, -7.882], [-3.075, 1.783, -7.879], [-1.538, 4.442, -7.87], [-4.612, 0.892, -7.258], [-1.539, 0.891, -7.257], [-3.078, 3.555, -7.256], [-6.154, 3.55, -7.256], [-6.151, 3.549, -5.353], [-1.537, 0.886, -5.352], [-3.079, 3.551, -5.352], [-4.615, 0.885, -5.354], [-4.615, 4.44, -4.732], [-6.152, 1.775, -4.733], [-1.538, 4.438, -4.733], [-3.077, 1.775, -4.734], [-4.614, 4.44, -2.836], [-6.152, 1.776, -2.836], [-1.538, 4.44, -2.836], [-3.076, 1.776, -2.836], [-3.076, 5.327, -2.205], [-4.614, 2.664, -2.205], [0.0, 0.0, -2.205], [-1.538, 2.664, -2.205], [-3.076, 5.327, -0.312], [-4.614, 2.664, -0.312], [0.0, 0.0, -0.312], [-1.538, 2.664, -0.312], [-4.614, 4.44, 0.312], [-6.152, 1.776, 0.312], [-1.538, 4.44, 0.312], [-3.076, 1.776, 0.312], [-4.614, 4.44, 2.199], [-6.152, 1.776, 2.199], [-1.538, 4.44, 2.199], [-3.076, 1.776, 2.199], [-6.152, 3.552, 2.83], [-1.538, 0.888, 2.83], [-3.076, 3.552, 2.83], [-4.614, 0.888, 2.83], [-6.147, 3.552, 4.73], [-1.54, 0.885, 4.735], [-3.073, 3.551, 4.734], [-4.617, 0.889, 4.731], [-4.611, 4.441, 5.35], [-6.155, 1.777, 5.35], [-1.532, 4.438, 5.353], [-3.08, 1.776, 5.352], [-4.606, 4.444, 7.245], [-0.006, 1.776, 7.246], [-3.087, 1.777, 7.254], [-1.527, 4.44, 7.255], [-1.543, 2.659, 7.87], [-3.069, 5.324, 7.871], [-4.634, 2.675, 7.88], [-6.132, 5.335, 7.882], [-4.654, 2.665, 9.787], [-6.114, -0.001, 9.791], [-3.054, 5.324, 9.779], [-1.56, 2.659, 9.779], [-3.106, 1.774, 10.347], [-1.511, 4.436, 10.351], [-4.57, 4.429, 10.476], [-0.043, 1.765, 10.474], [-3.852, 1.708, 12.822], [-0.77, 4.376, 12.828], [-0.392, 1.716, 12.896], [-4.225, 4.378, 12.895], [-2.323, 0.373, 14.416], [-2.3, 3.036, 14.416], [-4.211, 4.365, 15.751], [-0.424, 1.698, 15.763], [-3.932, 1.705, 15.922], [-0.699, 4.365, 15.941], [-2.329, 0.367, 17.26], [-2.324, 3.041, 17.261], [-4.151, 1.707, 18.738], [-0.476, 4.369, 18.751], [-3.941, 4.368, 18.768], [-0.686, 1.703, 18.712], [-2.29, 3.028, 20.201], [-2.297, 0.382, 20.202]]}}, {"contact_face": "(001)", "contact_strains_percent": [-2.2, -5.9], "area_angstrom2": 73.7, "formula": "C81Cu50Sb25Si90", "electron_barrier_eV": 1.36, "hole_barrier_eV": 1.77, "interface_energy_J_per_m2": 1.58, "rough_electron_barrier_at_the_opposite_face_eV": 1.29, "k_mesh": [6, 2, 1], "largest_force_eV_per_angstrom": 0.092, "relaxation_settled": true, "thickest_mixed_layer_angstrom": 0.0, "contact_atoms": 75, "contact_atoms_over_3.6_angstrom_from_the_semiconductors": 50, "structure_from_the_learned_potential": {"lattice_angstrom": [[0.0, 5.327, 0.0], [-13.841, -2.664, 0.0], [2.478, -0.716, 41.008]], "species": ["Sb", "Sb", "Sb", "Sb", "Sb", "Cu", "Cu", "Cu", "Cu", "Cu", "Cu", "Cu", "Cu", "Cu", "Cu", "Cu", "Si", "Si", "Si", "Si", "Si", "Si", "Si", "Si", "Si", "C", "C", "C", "C", "C", "C", "C", "C", "C", "Si", "Si", "Si", "Si", "Si", "Si", "Si", "Si", "Si", "C", "C", "C", "C", "C", "C", "C", "C", "C", "Si", "Si", "Si", "Si", "Si", "Si", "Si", "Si", "Si", "C", "C", "C", "C", "C", "C", "C", "C", "C", "Si", "Si", "Si", "Si", "Si", "Si", "Si", "Si", "Si", "C", "C", "C", "C", "C", "C", "C", "C", "C", "Si", "Si", "Si", "Si", "Si", "Si", "Si", "Si", "Si", "C", "C", "C", "C", "C", "C", "C", "C", "C", "Si", "Si", "Si", "Si", "Si", "Si", "Si", "Si", "Si", "C", "C", "C", "C", "C", "C", "C", "C", "C", "Si", "Si", "Si", "Si", "Si", "Si", "Si", "Si", "Si", "C", "C", "C", "C", "C", "C", "C", "C", "C", "Si", "Si", "Si", "Si", "Si", "Si", "Si", "Si", "Si", "C", "C", "C", "C", "C", "C", "C", "C", "C", "Si", "Si", "Si", "Si", "Si", "Si", "Si", "Si", "Si", "C", "C", "C", "C", "C", "C", "C", "C", "C", "Si", "Si", "Si", "Si", "Si", "Si", "Si", "Si", "Si", "Cu", "Cu", "Sb", "Sb", "Cu", "Cu", "Sb", "Sb", "Sb", "Cu", "Cu", "Cu", "Cu", "Cu", "Cu", "Cu", "Cu", "Cu", "Cu", "Cu", "Cu", "Cu", "Cu", "Cu", "Sb", "Sb", "Sb", "Sb", "Sb", "Sb", "Sb", "Sb", "Sb", "Sb", "Cu", "Cu", "Cu", "Cu", "Cu", "Cu", "Cu", "Cu", "Cu", "Cu", "Cu", "Cu", "Cu", "Cu", "Cu", "Cu", "Cu", "Cu", "Cu", "Cu", "Sb", "Sb", "Sb", "Sb", "Sb"], "cartesian_positions_angstrom": [[-8.477, 2.498, -15.63], [-11.577, -0.159, -15.618], [-5.88, -0.315, -15.503], [-3.118, 2.501, -15.482], [-0.341, 5.06, -15.484], [-8.655, -0.198, -15.378], [-11.415, 2.455, -15.393], [-3.086, -0.249, -15.081], [-5.794, 2.44, -15.21], [-0.141, 3.097, -13.85], [-10.07, 1.016, -13.735], [-9.944, -1.642, -13.782], [-12.631, -1.555, -13.634], [-1.628, 1.101, -13.591], [-7.306, 1.126, -13.621], [-4.597, 1.055, -13.558], [-12.205, 0.319, -12.293], [-11.186, 2.486, -12.275], [-0.062, 5.009, -12.282], [-8.764, -0.245, -12.298], [-7.578, 2.97, -12.262], [-3.093, -0.272, -12.267], [-4.606, 2.956, -12.226], [-1.826, 2.973, -12.227], [-6.061, -0.33, -12.213], [-10.805, 2.653, -10.424], [-12.295, 0.004, -10.421], [-9.172, -0.018, -10.441], [-7.681, 2.675, -10.39], [-0.03, 5.301, -10.393], [-4.619, 2.681, -10.353], [-1.562, 2.68, -10.382], [-3.087, 0.001, -10.374], [-6.125, -0.011, -10.35], [-10.747, -0.892, -9.824], [-9.23, 1.769, -9.831], [-0.01, 1.77, -9.823], [-6.15, 1.773, -9.766], [-3.088, 1.774, -9.761], [-12.326, 1.768, -9.743], [-7.665, -0.893, -9.723], [-1.557, 4.443, -9.726], [-4.604, 4.443, -9.702], [-10.759, -0.889, -7.921], [-9.232, 1.772, -7.922], [-13.841, -0.891, -7.914], [-6.154, 1.774, -7.875], [-3.079, 1.774, -7.871], [-12.31, 1.771, -7.871], [-7.688, -0.89, -7.855], [-1.542, 4.44, -7.854], [-4.612, 4.439, -7.835], [-12.301, -1.773, -7.263], [-9.232, 3.544, -7.257], [-10.762, 0.884, -7.262], [-7.696, 0.891, -7.245], [-1.535, 0.892, -7.241], [-13.844, 0.879, -7.242], [-6.152, 3.546, -7.224], [-4.616, 0.891, -7.226], [-3.075, 3.547, -7.221], [-1.534, 0.89, -5.348], [-12.302, -1.773, -5.364], [-13.839, 0.884, -5.351], [-9.232, -1.78, -5.36], [-10.762, 0.884, -5.363], [-6.153, 3.551, -5.339], [-7.693, 0.89, -5.352], [-3.074, 3.55, -5.337], [-4.614, 0.891, -5.339], [-13.838, -0.888, -4.723], [-10.766, -0.889, -4.728], [-12.3, 1.776, -4.73], [-7.694, -0.888, -4.725], [-9.23, 1.775, -4.725], [-4.614, 4.44, -4.718], [-6.155, 1.776, -4.718], [-1.534, 4.439, -4.721], [-3.073, 1.775, -4.717], [-13.841, -0.888, -2.836], [-10.765, -0.888, -2.836], [-12.303, 1.776, -2.836], [-7.69, -0.888, -2.836], [-9.227, 1.776, -2.836], [-4.614, 4.44, -2.836], [-6.152, 1.776, -2.836], [-1.538, 4.44, -2.836], [-3.076, 1.776, -2.836], [-12.303, 0.0, -2.205], [-9.227, 0.0, -2.205], [-10.765, 2.664, -2.205], [-6.152, 0.0, -2.205], [-7.69, 2.664, -2.205], [-3.076, 0.0, -2.205], [-4.614, 2.664, -2.205], [0.0, 0.0, -2.205], [-1.538, 2.664, -2.205], [-12.303, 0.0, -0.312], [-9.227, 0.0, -0.312], [-10.765, 2.664, -0.312], [-6.152, 0.0, -0.312], [-7.69, 2.664, -0.312], [-3.076, 0.0, -0.312], [-4.614, 2.664, -0.312], [0.0, 0.0, -0.312], [-1.538, 2.664, -0.312], [-13.841, -0.888, 0.312], [-10.765, -0.888, 0.312], [-12.303, 1.776, 0.312], [-7.69, -0.888, 0.312], [-9.227, 1.776, 0.312], [-4.614, 4.44, 0.312], [-6.152, 1.776, 0.312], [-1.538, 4.44, 0.312], [-3.076, 1.776, 0.312], [-13.841, -0.888, 2.199], [-10.765, -0.888, 2.199], [-12.303, 1.776, 2.199], [-7.69, -0.888, 2.199], [-9.227, 1.776, 2.199], [-4.614, 4.44, 2.199], [-6.152, 1.776, 2.199], [-1.538, 4.44, 2.199], [-3.076, 1.776, 2.199], [-1.538, 0.888, 2.83], [-12.303, -1.776, 2.83], [-13.841, 0.888, 2.83], [-9.227, -1.776, 2.83], [-10.765, 0.888, 2.83], [-6.152, 3.552, 2.83], [-7.69, 0.888, 2.83], [-3.076, 3.552, 2.83], [-4.614, 0.888, 2.83], [-1.539, 0.891, 4.727], [-12.303, -1.772, 4.727], [-13.84, 0.892, 4.727], [-9.225, -1.774, 4.731], [-10.763, 0.891, 4.727], [-6.151, 3.551, 4.737], [-7.687, 0.887, 4.732], [-3.077, 3.554, 4.731], [-4.615, 0.887, 4.732], [-13.843, -0.884, 5.342], [-10.765, -0.885, 5.344], [-12.301, 1.78, 5.342], [-7.689, -0.887, 5.354], [-9.226, 1.777, 5.346], [-4.614, 4.441, 5.354], [-6.151, 1.773, 5.352], [-1.538, 4.442, 5.344], [-3.077, 1.777, 5.346], [-1.534, 4.442, 7.237], [-10.767, -0.885, 7.237], [-9.224, 1.777, 7.24], [-3.077, 1.776, 7.24], [-0.006, 1.781, 7.239], [-12.295, 1.781, 7.238], [-4.61, 4.44, 7.262], [-6.151, 1.77, 7.261], [-7.691, -0.887, 7.262], [-12.304, 0.001, 7.847], [-13.838, 2.665, 7.847], [-4.607, 2.658, 7.869], [-7.694, 2.658, 7.869], [-10.753, 2.671, 7.866], [-1.549, 2.671, 7.867], [-6.151, -0.006, 7.879], [-3.059, 0.007, 7.874], [-9.242, 0.007, 7.874], [-12.324, 0.007, 9.757], [-3.04, 0.004, 9.77], [-13.821, 2.671, 9.757], [-9.265, 0.005, 9.77], [-10.738, 2.671, 9.765], [-1.566, 2.671, 9.766], [-4.613, 2.655, 9.78], [-7.691, 2.656, 9.78], [-6.152, -0.012, 9.844], [-12.277, 1.786, 10.316], [-0.027, 1.786, 10.318], [-4.563, 4.43, 10.358], [-7.741, -0.896, 10.361], [-6.152, 1.789, 10.375], [-10.808, -0.895, 10.462], [-1.495, 4.433, 10.463], [-3.08, 1.764, 10.484], [-9.222, 1.766, 10.484], [-1.047, 4.375, 12.805], [-11.258, -0.952, 12.806], [-3.722, 4.35, 12.877], [-8.579, -0.974, 12.878], [-3.305, 1.696, 12.859], [-8.993, 1.698, 12.858], [-11.752, 1.707, 12.905], [-0.549, 1.707, 12.905], [-6.149, 1.76, 13.023], [-13.081, 0.391, 14.712], [-13.071, -2.276, 14.713], [-10.248, 3.04, 14.737], [-2.066, 0.38, 14.739], [-2.055, 3.039, 14.74], [-10.237, 0.38, 14.738], [-4.771, 0.406, 14.807], [-7.527, 0.405, 14.806], [-7.529, 3.044, 14.83], [-4.769, 3.042, 14.833], [-0.591, 1.714, 16.44], [-11.712, 1.716, 16.436], [-6.15, 1.721, 16.525], [-3.399, 4.382, 16.501], [-8.903, -0.946, 16.496], [-3.35, 1.717, 16.705], [-0.64, 4.381, 16.626], [-8.949, 1.717, 16.698], [-6.15, -0.936, 16.715], [-11.664, -0.945, 16.62], [-0.594, 1.719, 19.142], [-11.714, 1.723, 19.131], [-6.138, 1.722, 19.184], [-3.354, 4.387, 19.183], [-8.945, -0.944, 19.17], [-3.349, 1.724, 19.407], [-0.607, 4.382, 19.369], [-8.949, 1.719, 19.39], [-6.137, -0.942, 19.39], [-11.7, -0.94, 19.36], [-1.952, 0.389, 21.092], [-13.074, 0.393, 21.09], [-7.547, 0.382, 21.052], [-4.732, 3.059, 21.083], [-10.368, 3.05, 21.073], [-1.952, 3.052, 21.096], [-13.073, -2.278, 21.088], [-7.544, 3.056, 21.051], [-4.733, 0.387, 21.079], [-10.367, 0.396, 21.077], [-0.58, 1.702, 22.876], [-11.705, 1.743, 22.884], [-6.138, 1.711, 22.753], [-3.37, 4.398, 22.841], [-8.955, -0.952, 22.755], [-3.342, 1.722, 22.99], [-0.619, 4.377, 23.041], [-8.907, 1.72, 22.934], [-6.164, -0.947, 22.956], [-11.707, -0.926, 23.016]]}, "structure_relaxed_in_r2scan": {"lattice_angstrom": [[0.0, 5.327, 0.0], [-13.841, -2.664, 0.0], [2.468, -0.741, 41.056]], "species": ["Sb", "Sb", "Sb", "Sb", "Sb", "Cu", "Cu", "Cu", "Cu", "Cu", "Cu", "Cu", "Cu", "Cu", "Cu", "Cu", "Si", "Si", "Si", "Si", "Si", "Si", "Si", "Si", "Si", "C", "C", "C", "C", "C", "C", "C", "C", "C", "Si", "Si", "Si", "Si", "Si", "Si", "Si", "Si", "Si", "C", "C", "C", "C", "C", "C", "C", "C", "C", "Si", "Si", "Si", "Si", "Si", "Si", "Si", "Si", "Si", "C", "C", "C", "C", "C", "C", "C", "C", "C", "Si", "Si", "Si", "Si", "Si", "Si", "Si", "Si", "Si", "C", "C", "C", "C", "C", "C", "C", "C", "C", "Si", "Si", "Si", "Si", "Si", "Si", "Si", "Si", "Si", "C", "C", "C", "C", "C", "C", "C", "C", "C", "Si", "Si", "Si", "Si", "Si", "Si", "Si", "Si", "Si", "C", "C", "C", "C", "C", "C", "C", "C", "C", "Si", "Si", "Si", "Si", "Si", "Si", "Si", "Si", "Si", "C", "C", "C", "C", "C", "C", "C", "C", "C", "Si", "Si", "Si", "Si", "Si", "Si", "Si", "Si", "Si", "C", "C", "C", "C", "C", "C", "C", "C", "C", "Si", "Si", "Si", "Si", "Si", "Si", "Si", "Si", "Si", "C", "C", "C", "C", "C", "C", "C", "C", "C", "Si", "Si", "Si", "Si", "Si", "Si", "Si", "Si", "Si", "Cu", "Cu", "Sb", "Sb", "Cu", "Cu", "Sb", "Sb", "Sb", "Cu", "Cu", "Cu", "Cu", "Cu", "Cu", "Cu", "Cu", "Cu", "Cu", "Cu", "Cu", "Cu", "Cu", "Cu", "Sb", "Sb", "Sb", "Sb", "Sb", "Sb", "Sb", "Sb", "Sb", "Sb", "Cu", "Cu", "Cu", "Cu", "Cu", "Cu", "Cu", "Cu", "Cu", "Cu", "Cu", "Cu", "Cu", "Cu", "Cu", "Cu", "Cu", "Cu", "Cu", "Cu", "Sb", "Sb", "Sb", "Sb", "Sb"], "cartesian_positions_angstrom": [[-8.479, 2.501, -15.635], [-11.531, -0.157, -15.612], [-5.858, -0.295, -15.518], [-3.123, 2.528, -15.494], [-0.359, 5.056, -15.474], [-8.623, -0.207, -15.371], [-11.412, 2.46, -15.399], [-3.081, -0.218, -15.105], [-5.797, 2.448, -15.263], [-0.09, 3.08, -13.889], [-10.04, 1.014, -13.727], [-9.921, -1.65, -13.754], [-12.608, -1.549, -13.624], [-1.662, 1.136, -13.585], [-7.3, 1.172, -13.616], [-4.566, 1.09, -13.55], [-12.22, 0.31, -12.281], [-11.194, 2.461, -12.278], [-0.054, 5.041, -12.282], [-8.736, -0.246, -12.292], [-7.534, 2.981, -12.237], [-3.105, -0.345, -12.278], [-4.778, 2.961, -12.233], [-1.709, 3.008, -12.239], [-6.09, -0.262, -12.201], [-10.809, 2.64, -10.422], [-12.297, 0.001, -10.412], [-9.171, -0.026, -10.43], [-7.684, 2.677, -10.369], [-0.026, 5.299, -10.383], [-4.635, 2.682, -10.356], [-1.555, 2.678, -10.384], [-3.091, -0.018, -10.377], [-6.132, -0.003, -10.328], [-10.748, -0.901, -9.829], [-9.231, 1.763, -9.832], [-0.009, 1.765, -9.821], [-6.155, 1.776, -9.752], [-3.093, 1.766, -9.792], [-12.326, 1.764, -9.736], [-7.671, -0.893, -9.706], [-1.558, 4.44, -9.726], [-4.608, 4.44, -9.7], [-10.76, -0.894, -7.916], [-9.233, 1.768, -7.913], [-13.844, -0.89, -7.906], [-6.155, 1.776, -7.859], [-3.08, 1.773, -7.883], [-12.31, 1.77, -7.863], [-7.688, -0.889, -7.838], [-1.543, 4.437, -7.85], [-4.613, 4.439, -7.83], [-12.305, -1.772, -7.264], [-9.234, 3.541, -7.258], [-10.763, 0.879, -7.263], [-7.696, 0.892, -7.242], [-1.539, 0.891, -7.249], [-13.844, 0.879, -7.244], [-6.152, 3.548, -7.22], [-4.614, 0.891, -7.23], [-3.076, 3.544, -7.228], [-1.538, 0.889, -5.351], [-12.304, -1.776, -5.361], [-13.842, 0.882, -5.348], [-9.233, -1.782, -5.356], [-10.764, 0.882, -5.36], [-6.153, 3.549, -5.333], [-7.694, 0.89, -5.346], [-3.075, 3.547, -5.338], [-4.613, 0.889, -5.338], [-13.841, -0.891, -4.727], [-10.768, -0.891, -4.73], [-12.302, 1.773, -4.733], [-7.695, -0.89, -4.727], [-9.231, 1.773, -4.727], [-4.613, 4.438, -4.721], [-6.153, 1.774, -4.72], [-1.536, 4.438, -4.726], [-3.074, 1.774, -4.72], [-13.841, -0.888, -2.836], [-10.765, -0.888, -2.836], [-12.303, 1.776, -2.836], [-7.69, -0.888, -2.836], [-9.227, 1.776, -2.836], [-4.614, 4.44, -2.836], [-6.152, 1.776, -2.836], [-1.538, 4.44, -2.836], [-3.076, 1.776, -2.836], [-12.303, 0.0, -2.205], [-9.227, 0.0, -2.205], [-10.765, 2.664, -2.205], [-6.152, 0.0, -2.205], [-7.69, 2.664, -2.205], [-3.076, 0.0, -2.205], [-4.614, 2.664, -2.205], [0.0, 0.0, -2.205], [-1.538, 2.664, -2.205], [-12.303, 0.0, -0.312], [-9.227, 0.0, -0.312], [-10.765, 2.664, -0.312], [-6.152, 0.0, -0.312], [-7.69, 2.664, -0.312], [-3.076, 0.0, -0.312], [-4.614, 2.664, -0.312], [0.0, 0.0, -0.312], [-1.538, 2.664, -0.312], [-13.841, -0.888, 0.312], [-10.765, -0.888, 0.312], [-12.303, 1.776, 0.312], [-7.69, -0.888, 0.312], [-9.227, 1.776, 0.312], [-4.614, 4.44, 0.312], [-6.152, 1.776, 0.312], [-1.538, 4.44, 0.312], [-3.076, 1.776, 0.312], [-13.841, -0.888, 2.199], [-10.765, -0.888, 2.199], [-12.303, 1.776, 2.199], [-7.69, -0.888, 2.199], [-9.227, 1.776, 2.199], [-4.614, 4.44, 2.199], [-6.152, 1.776, 2.199], [-1.538, 4.44, 2.199], [-3.076, 1.776, 2.199], [-1.538, 0.888, 2.83], [-12.303, -1.776, 2.83], [-13.841, 0.888, 2.83], [-9.227, -1.776, 2.83], [-10.765, 0.888, 2.83], [-6.152, 3.552, 2.83], [-7.69, 0.888, 2.83], [-3.076, 3.552, 2.83], [-4.614, 0.888, 2.83], [-1.539, 0.889, 4.718], [-12.303, -1.773, 4.717], [-13.84, 0.891, 4.717], [-9.225, -1.775, 4.724], [-10.763, 0.889, 4.718], [-6.151, 3.55, 4.73], [-7.688, 0.886, 4.724], [-3.077, 3.552, 4.724], [-4.615, 0.886, 4.724], [-13.843, -0.885, 5.342], [-10.765, -0.887, 5.345], [-12.3, 1.779, 5.342], [-7.689, -0.888, 5.356], [-9.226, 1.776, 5.348], [-4.613, 4.44, 5.356], [-6.151, 1.772, 5.355], [-1.537, 4.441, 5.345], [-3.076, 1.776, 5.348], [-1.534, 4.441, 7.227], [-10.767, -0.886, 7.227], [-9.224, 1.775, 7.23], [-3.078, 1.775, 7.23], [-0.007, 1.78, 7.223], [-12.294, 1.78, 7.223], [-4.609, 4.44, 7.252], [-6.151, 1.77, 7.251], [-7.693, -0.888, 7.252], [-12.307, 0.002, 7.846], [-13.835, 2.665, 7.846], [-4.606, 2.658, 7.873], [-7.696, 2.658, 7.873], [-10.752, 2.668, 7.87], [-1.549, 2.669, 7.87], [-6.15, -0.007, 7.88], [-3.057, 0.006, 7.881], [-9.244, 0.006, 7.881], [-12.32, 0.006, 9.742], [-3.038, -0.001, 9.767], [-13.82, 2.669, 9.741], [-9.262, -0.002, 9.767], [-10.741, 2.662, 9.755], [-1.56, 2.663, 9.754], [-4.607, 2.656, 9.773], [-7.694, 2.655, 9.773], [-6.15, -0.006, 9.834], [-12.28, 1.782, 10.304], [-0.021, 1.782, 10.303], [-4.562, 4.43, 10.357], [-7.737, -0.898, 10.356], [-6.15, 1.798, 10.357], [-10.813, -0.904, 10.466], [-1.487, 4.424, 10.467], [-3.077, 1.761, 10.497], [-9.223, 1.76, 10.497], [-1.102, 4.394, 12.799], [-11.202, -0.937, 12.8], [-3.739, 4.373, 12.868], [-8.566, -0.952, 12.865], [-3.255, 1.716, 12.87], [-9.042, 1.717, 12.87], [-11.745, 1.719, 12.871], [-0.554, 1.723, 12.868], [-6.15, 1.76, 12.998], [-13.054, 0.374, 14.668], [-13.097, -2.293, 14.663], [-10.282, 3.044, 14.762], [-2.041, 0.378, 14.767], [-2.019, 3.044, 14.764], [-10.259, 0.381, 14.769], [-4.767, 0.412, 14.791], [-7.538, 0.412, 14.792], [-7.554, 3.03, 14.799], [-4.747, 3.028, 14.8], [-0.55, 1.716, 16.439], [-11.755, 1.716, 16.438], [-6.153, 1.727, 16.508], [-3.415, 4.38, 16.511], [-8.885, -0.951, 16.514], [-3.346, 1.715, 16.682], [-0.647, 4.378, 16.635], [-8.957, 1.715, 16.685], [-6.151, -0.936, 16.674], [-11.656, -0.95, 16.627], [-0.592, 1.713, 19.153], [-11.726, 1.721, 19.149], [-6.137, 1.718, 19.183], [-3.352, 4.386, 19.19], [-8.951, -0.944, 19.181], [-3.353, 1.722, 19.402], [-0.615, 4.377, 19.411], [-8.959, 1.716, 19.403], [-6.141, -0.945, 19.378], [-11.692, -0.941, 19.397], [-1.968, 0.386, 21.122], [-13.073, 0.382, 21.11], [-7.546, 0.382, 21.057], [-4.733, 3.061, 21.092], [-10.36, 3.054, 21.107], [-1.96, 3.045, 21.112], [-13.072, -2.276, 21.12], [-7.541, 3.053, 21.056], [-4.742, 0.386, 21.095], [-10.365, 0.395, 21.112], [-0.592, 1.694, 22.893], [-11.699, 1.739, 22.91], [-6.145, 1.715, 22.766], [-3.379, 4.396, 22.855], [-8.938, -0.952, 22.782], [-3.336, 1.726, 23.033], [-0.612, 4.368, 23.094], [-8.909, 1.721, 22.972], [-6.179, -0.949, 22.986], [-11.724, -0.924, 23.07]]}}], "notes_on_the_results": {"notes": ["the search could add or remove atoms at the chemical potentials given, as if from a reservoir, and the interface energy includes what that gained; had the two crystals been their only source, with pure elements left over, the same cells would give 1.94 J/m², or less if those elements reacted in turn"]}, "run_times": ["structure search with the learned potential PET-MAD, 3 runs (100 to 246 atoms): 472 to 1,759 s each on 16 vCPUs (AMD EPYC, Intel Xeon).", "r²SCAN relaxation in our DFT code, 3 runs (100 to 246 atoms): 86 to 483 s each on 16 vCPUs (AMD EPYC, Intel Xeon).", "r²SCAN single point in our DFT code (183 atoms): 870 s on 16 vCPUs (AMD EPYC).", "r²SCAN single point in our DFT code, 2 runs (100 to 246 atoms): 132 to 378 s each on 16 vCPUs (AMD EPYC)."]}